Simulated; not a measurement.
{"formula": "CsLiPbF6", "space_group": "P312", "property": "band gap", "method": {"name": "HSE06, without phonons or spin–orbit coupling, but for the values that name the coupling", "program": "dft"}, "notes": ["HSE06's band edges were sought on its k-mesh, at points where the ground state's bands lie at or near their edges, and where its own levels pointed to a narrower gap. So a place that symmetry doesn't fix is usually taken from those bands, and is only rough.", "The change that spin–orbit coupling makes to the gap is from HSE06 made self-consistent with it.", "Coordinates of k are in the reciprocal axes of the conventional cell."], "structure": {"cell": {"a": 5.495, "c": 6.574}, "sites": [["Cs", "1a", 0, 0, 0], ["Li", "1d", "1/3", "2/3", 0.5], ["Pb", "1f", "2/3", "1/3", 0.5], ["F", "6l", 0.0032, 0.3864, 0.677]], "relaxed_in": "r²SCAN", "starting_structure": "a calculated one from the Alexandria database"}, "values": {"band_gap_eV": 5.61, "gap_type": "indirect", "valence_top_at": "near k = (0.34, 0.31, 0.32)", "conduction_bottom_at": "Γ", "least_direct_gap_eV": 5.7, "least_direct_gap_at": "Γ", "band_gap_with_spin_orbit_eV": 5.59, "least_direct_gap_with_spin_orbit_eV": 5.68}, "ground_state": {"method": "r²SCAN", "program": "dft", "energy_above_hull_meV_per_atom": 32, "band_gap_eV": 4.35, "band_gap_with_spin_orbit_eV": 4.35, "magnetic_order": "none"}, "notes_on_the_results": {"on_the_method": {"known_error": "In our tests on ten ionic halides to which it gave 4 to 6 eV, HSE06 was 1.1 to 2.6 eV narrower than the measured band gap."}}, "run_times": {"this_property": ["HSE06 single point with band energies, 2 runs (9 atoms): 7 s (3×3×3 k-mesh, bands at 1 k-point) and 28 s (48 k-points, bands at 4 k-points) on 16 vCPUs (Intel Xeon).", "HSE06+SOC single point with band energies (9 atoms, 3×3×3 k-mesh, bands at 1 k-point): 96 s on 16 vCPUs (Intel Xeon).", "Together these used 35 vCPU-minutes."]}}